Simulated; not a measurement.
{"material": "amorphous Ge₂₅Sb₁₈S₅₇", "nominal_atomic_percent": {"Ge": 25.0, "S": 57.0, "Sb": 18.0}, "how_its_cells_were_made": "A learned potential (a NEP) cooled 6 melts of about 100 atoms (starting temperature 1200 K) at 0.7 K/ps, under 0.3 GPa, and another, PET-MAD, annealed them. VASP, in r²SCAN+rVV10 without spin, then relaxed each glass's atoms and volume at 0 K. The melts were cooled under a load, which was chosen to bring six trial glasses near their measured densities. So fast a quench leaves more disorder than a real glass has, and the composition may really crystallise or unmix.", "cell": "Number 6 of 6. One cell's values scatter about the glass's.", "atoms_in_the_cell": {"Ge": 25, "S": 57, "Sb": 18}, "structure": {"method": "A learned potential's quench, last relaxed in r²SCAN+rVV10 by our DFT code.", "cubic_cell_side_angstrom": 13.808, "positions_angstrom": {"Ge": [[7.66, 5.0, 1.2], [8.19, 13.03, 5.77], [10.56, 10.58, 13.61], [12.02, 3.77, 7.11], [0.71, 5.74, 2.14], [5.43, 7.81, 1.6], [0.76, 12.09, 4.42], [13.18, 8.2, 13.71], [7.74, 8.49, 13.14], [5.97, 8.28, 10.13], [8.58, 5.36, 12.26], [5.22, 3.38, 5.62], [6.07, 0.63, 12.88], [8.6, 1.68, 6.05], [9.86, 9.84, 5.78], [3.79, 11.42, 5.84], [9.23, 4.12, 8.43], [2.85, 0.08, 13.38], [8.61, 11.29, 8.64], [6.72, 10.01, 4.27], [12.74, 8.88, 11.32], [4.49, 5.31, 7.15], [11.12, 3.06, 11.1], [12.92, 3.39, 3.84], [1.82, 8.47, 9.64]], "S": [[7.78, 5.88, 8.32], [0.67, 3.52, 2.21], [10.15, 12.02, 5.41], [10.42, 12.57, 8.6], [11.96, 7.78, 9.5], [8.39, 10.51, 0.07], [3.89, 9.23, 9.47], [0.11, 3.41, 5.82], [5.94, 1.0, 10.7], [7.9, 11.35, 10.67], [13.64, 6.81, 3.85], [11.37, 1.6, 9.51], [2.76, 6.41, 1.67], [1.26, 9.15, 0.59], [8.89, 3.6, 10.83], [10.03, 2.33, 2.44], [7.84, 2.23, 8.04], [9.01, 9.28, 7.77], [3.39, 3.61, 4.25], [1.06, 8.32, 7.52], [0.7, 2.88, 10.0], [0.66, 10.14, 10.62], [5.48, 9.95, 2.43], [6.98, 12.32, 4.0], [13.26, 6.02, 0.29], [3.31, 3.8, 12.0], [2.5, 4.56, 7.93], [9.78, 4.87, 0.21], [0.93, 1.12, 13.67], [2.17, 10.43, 4.57], [13.34, 12.59, 6.23], [10.86, 5.46, 5.99], [8.73, 8.97, 4.07], [7.81, 7.45, 1.36], [6.97, 12.29, 7.47], [5.65, 8.69, 12.46], [6.56, 1.86, 2.87], [11.43, 8.98, 1.07], [11.9, 8.95, 5.68], [8.06, 1.47, 13.4], [2.73, 13.28, 11.27], [5.73, 12.26, 13.0], [11.04, 12.67, 0.41], [8.98, 7.48, 11.57], [5.66, 6.47, 3.82], [12.02, 5.08, 11.12], [4.86, 1.2, 6.33], [2.85, 12.23, 7.73], [2.77, 12.23, 1.1], [1.44, 6.64, 10.85], [11.6, 2.03, 12.98], [11.13, 10.46, 11.46], [6.52, 5.0, 12.94], [1.85, 0.32, 4.52], [10.9, 1.68, 6.15], [13.18, 11.83, 2.76], [4.46, 1.44, 0.38]], "Sb": [[4.47, 13.63, 4.3], [5.66, 5.49, 9.49], [11.85, 13.53, 11.95], [3.33, 2.97, 9.69], [0.52, 11.51, 0.56], [13.71, 5.36, 9.29], [8.46, 0.56, 1.82], [5.08, 12.45, 10.63], [9.4, 0.02, 10.47], [1.4, 0.26, 6.99], [11.44, 5.63, 3.66], [0.93, 3.33, 12.49], [7.65, 3.5, 4.33], [11.62, 1.06, 3.81], [12.79, 9.62, 7.92], [4.44, 4.71, 2.37], [5.44, 9.38, 6.55], [3.81, 7.23, 5.32]]}}, "density": {"method": "The volume that VASP's r²SCAN+rVV10 gave after the learned potential's quench.", "known_error": "It was about 4% under the measured density in 32 chalcogenide glasses and films.", "g_per_cm3": 3.68}, "thermal_conductivity": {"method": "Calculated by the harmonic theory of Allen and Feldman, in r²SCAN+rVV10 without spin, by our plane-wave PAW DFT code. That relaxed the cell's atoms again at its volume, to 0.003 eV/Å, and found its force constants by perturbation theory, at 300 eV and Γ. They were interpolated to 4×4×4 wavevectors, with the long-ranged forces of the Born charges. A mode's diffusivity sums its couplings to the others by the heat flux, and we gave that sum's delta function a Gaussian's standard deviation of 0.53 meV, which is four spacings of the lower half of the modes. The modes have Bose–Einstein statistics, and the structure is frozen at every temperature. Anharmonicity, the long free paths of sound waves, any electrons' heat and a film's interfaces are left out.", "known_error": "It usually reads low, and it failed its check on changes. For about 35 chalcogenide glasses and films at room temperature, it gave a median of about 0.75 of the measured value, and 0.6 to 1.15 for eight in ten. Most bulk selenides read about 0.7, as did Ge₂Sb₂Te₅, the best-measured film, while one laboratory's films and two Te-rich glasses mostly read high. It followed the changes among bulk Ge–Ga–Se glasses, but among like tellurides it did worse than assuming none. Other temperatures are unchecked, and many such glasses soften or crystallise below 600 K.", "at_300_k_w_per_m_k": 0.185, "along_x_y_and_z_at_300_k_w_per_m_k": [0.197, 0.187, 0.171], "by_temperature_w_per_m_k": {"100 K": 0.152, "150 K": 0.169, "200 K": 0.177, "250 K": 0.182, "300 K": 0.185, "400 K": 0.188, "500 K": 0.19, "600 K": 0.191}}, "dielectric_response": {"method": "Perturbation theory in r²SCAN+rVV10 by our DFT code, on one shifted k-point, with the ions' part from the harmonic modes at Γ. One soft mode can dominate that part in a cell.", "known_error": "These weren't checked against measurements, and defect levels in a quenched cell's gap can inflate them. In 99 chalcogenide cells the electronic constant was a median 6% above that of a method in VASP, and the static one 9%.", "electronic_dielectric_constant": 7.27, "static_dielectric_constant": 16.2, "mean_born_charges_e": {"Ge": 2.37, "S": -1.75, "Sb": 2.26}}, "run_times": ["r²SCAN+rVV10 relaxation, perturbation theory with a field and Allen–Feldman sums in our DFT code (100 atoms): 646 s on 16 vCPUs (AMD EPYC)."]}